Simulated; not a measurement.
{"step": "SiFI* → SiI* + F*", "face": "TaSi₂(10-12)", "about": "Part of a network of reactions for the thermal atomic layer deposition of TaSi2 on itself. The slab was cut from the crystal at rev-vdW-DF2's lattice (a = 4.800, c = 6.586 Å), and is 7.6 Å thick, with its lowest 52% of atoms held and Si outermost. In rev-vdW-DF2 it had the lowest surface energy of 24 endings of 6 low-index faces that aren't polar, each in its smallest cell, at chemical potentials midway between those of the film's equilibria with its two neighbouring solids. In rev-vdW-DF2's tests of this slab with Cl, CO and an adatom, a finer k-mesh than the energies' moved an energy of adsorption by up to 0.009 eV (0.6%), a wider cell (where the site was the same) by 0.01 eV (0.7%), and more held layers by 0.06 eV (3.8%), where the percentages are of those energies' mean size.", "method": "Plane-wave PAW DFT in our DFT code. rev-vdW-DF2 made the structures and vibrations, from starts that learned potentials proposed, and r²SCAN+rVV10, optB88-vdW and RPBE are single points on those structures. optB88-vdW is close kin to rev-vdW-DF2, so their agreement shows little, and RPBE has no dispersion, so it binds large fragments too weakly. A star marks what is adsorbed. Each fragment is alone in its cell on a clean face, where a film that grows is crowded and rough. Energies are electronic, with no zero-point energy unless they say so. The slab is Ta27Si60, with its lowest 45 atoms held, in a cell of 1.53 nm² by 25 Å, with a dipole correction. Its k-mesh is 2×2 shifted for structures and 3×3 shifted for energies, which are extrapolated from a Gaussian smearing of 0.2 eV. Each energy had a search for lower electronic states. rev-vdW-DF2's also tested for a magnet, and the other methods have spin only where it found one. Wavenumbers are with the slab held still, so by the reduced mass the stretch of a bond to one of its atoms is too low, by up to about half where that atom is much the lighter. Reactants and products are each at their lowest found, and apart, from runs that aren't among those timed here. Atoms count as bonded within 1.22 times the sum of their covalent radii plus 0.1 Å, and hollows of different stacking aren't told apart.", "search": "The learned potential PET-MAD began 18 scans and 40 guesses with the bonds half made, and refined the lowest, which it also tried at 24 other places. Another learned potential climbed from 32 copies of the lowest tops. DFT tried 2 of the lowest paths, and a lower one may exist. Moves between sites and conformers are taken to be faster than the step. One calculator jumped between all these structures, which is the likely cause of any warning on its trajectory's energy.", "known_errors": ["Against 15 barriers of small molecules on Ru, Rh, Ir and NiAl, derived from measurements (three are those of functionals that match molecular beams, one of them RPBE), the mean absolute error was 0.41 eV (46% of the mean size) in rev-vdW-DF2, 0.50 (55%) in r²SCAN+rVV10, 0.35 (39%) in optB88-vdW and 0.16 (18%) in RPBE. On average rev-vdW-DF2 put the 7 from the gas 0.56 eV (77%) too low, the 5 splittings on the surface 0.29 eV (31%) too low and the 3 recombinations 0.28 eV (22%) too high. In rev-vdW-DF2, 29 differences between them of over 0.2 eV (0.87 on average) were 58% off, and 86% had the right sign. So rev-vdW-DF2 missed our pass mark (0.2 eV and 25%, with differences under 50% off and 85% right in sign). RPBE met it. Trends between faces are barely tested. No measured case had a halogen, a precursor or a large ligand, or was on Mo or a silicide.", "A random 162 steps were searched again on PET-MAD alone, about three times as hard and from another seed. In rev-vdW-DF2 its top was over 0.1 eV lower (about 14% of a typical barrier) in 24, and that much higher in 11. Only 10 of the lower ones were converged saddles that lead to the products, and those were at most 0.5 eV lower.", "As a test of the program alone, VASP made r²SCAN+rVV10 single points on the same structures for 1099 steps of smaller fragments without spin. Its barriers differed from our DFT code's by a mean 0.004 eV (0.6% of their mean size), and by at most 0.03."], "outcome": "The top is a saddle that was converged on DFT's forces, with a negative curvature along its mode. DFT relaxations from its two sides gave the structures before and after it. Those could stop at 0.05 eV/Å, so either may be a shelf and no true minimum.", "top_above_the_reactants_eV": {"rev-vdW-DF2": 0.31, "r²SCAN+rVV10": 0.36, "optB88-vdW": 0.27, "RPBE": 0.35, "range": "0.09 eV, 28% of their mean size (0.09 eV without RPBE)"}, "reaction_energy_eV": {"rev-vdW-DF2": -0.36, "r²SCAN+rVV10": -0.36, "optB88-vdW": -0.35, "RPBE": -0.49, "range": "0.14 eV, 36% of their mean size (0.01 eV without RPBE)", "signs": "agree"}, "rates": {"about": "By transition-state theory, at kT/h over the highest in free energy of the top and the two sides, with no tunnelling, diffusion or count of equivalent paths. Where two fragments meet, a constant is per site, and is to be multiplied by both coverages. The adsorbate's atoms vibrate harmonically on a rigid slab, with imaginary modes and those under 50 cm⁻¹ raised to that, which understates the entropy of what is loosely bound.", "°C": [200, 300, 400], "forward": {"rev-vdW-DF2_zero_point_change_to_the_top_eV": -0.02, "rev-vdW-DF2_prefactor_over_the_top_at_300_°C_per_s": "1.8e+12", "log10_rate_constant_per_s": {"rev-vdW-DF2": [9.2, 9.7, 10.1], "r²SCAN+rVV10": [8.6, 9.2, 9.7], "optB88-vdW": [9.6, 10.1, 10.4], "RPBE": [8.8, 9.4, 9.8], "range": [1.0, 0.9, 0.7], "range_without_RPBE": [1.0, 0.9, 0.7]}}, "backward": {"rev-vdW-DF2_zero_point_change_to_the_top_eV": -0.02, "rev-vdW-DF2_prefactor_over_the_top_at_300_°C_per_s": "3.5e+12", "log10_rate_constant_per_s": {"rev-vdW-DF2": [5.6, 6.8, 7.7], "r²SCAN+rVV10": [5.0, 6.4, 7.3], "optB88-vdW": [6.1, 7.3, 8.1], "RPBE": [3.8, 5.3, 6.4], "range": [2.3, 2.0, 1.7], "range_without_RPBE": [1.1, 0.9, 0.8]}}}, "in_rev-vdW-DF2": {"apart": {"SiFI*": "Si to 1 Si and 1 Ta; I to 1 Ta", "F*": "F to 1 Si", "SiI*": "Si to 2 Si and 2 Ta"}, "along_the_path": {"before": {"eV_against_the_top_on_the_structures_mesh": -0.14, "parting_F1–Si2_Å": 1.75, "bonded": "F to 1 Ta; Si to 2 Si and 2 Ta"}, "top": {"eV_against_the_top_on_the_structures_mesh": 0.0, "parting_F1–Si2_Å": 2.18, "bonded": "F to 1 Ta; Si to 2 Si and 2 Ta"}, "after": {"eV_against_the_top_on_the_structures_mesh": -0.14, "parting_F1–Si2_Å": 2.85, "bonded": "F to 1 Ta; Si to 2 Si and 2 Ta"}}, "at_the_top": {"bonds_to_the_slab_Å": {"F1–Ta(s)": [2.08], "Si2–Si(s)": [2.52, 2.54], "Si2–Ta(s)": [2.58, 2.68]}, "own_bonds_Å": {"F1–Si2": 2.18, "Si2–I3": 2.47}, "bader_charge_e": -0.73, "bader_charges_e": {"F1": -0.77, "Si2": 0.46, "I3": -0.43}, "work_function_eV": {"clean": 4.94, "with_it": 4.99}, "d_band_centre_of_the_bonded_atoms_when_clean_eV": 0.59, "largest_move_of_a_slab_atom_Å": 1.02, "wavenumbers_cm-1": "146i 28 38 102 139 185 238 400 419", "structure_Å": "F1 0.00 0.00 0.78; Si2 -0.80 2.00 0.44; I3 -1.20 2.36 2.85; Ta(s) 0.70 0.43 -1.13; Ta(s) -2.39 1.57 -1.54; Si(s) -1.48 4.15 -0.67; Si(s) 1.43 2.93 -0.36"}}, "notes_on_the_results": {"doubts": ["The top moves an atom of the slab by 1.02 Å, so it doesn't simply lie on the face as that was cut."]}, "run_times": ["a search for a fragment's poses with the learned potential PET-MAD (90 atoms): 357 s on 16 vCPUs (Intel Xeon).", "a search for a step's saddles with the learned potential PET-MAD (90 atoms): 1,346 s on 16 vCPUs (Intel Xeon).", "rev-vdW-DF2 search for a saddle and its ends in our DFT code, with the learned potential PET-MAD choosing the steps (90 atoms): 847 s on 16 vCPUs (AMD EPYC).", "rev-vdW-DF2 relaxation of a slab in our DFT code (87 atoms): 36 s on 16 vCPUs (AMD EPYC).", "rev-vdW-DF2 single point on a slab in our DFT code, with a search for lower electronic states, 3 runs (87 to 90 atoms): 24 to 393 s each on 16 vCPUs (AMD EPYC).", "r²SCAN+rVV10 single point on a slab in our DFT code, with a search for lower electronic states, 2 runs (87 to 90 atoms): 135 to 326 s each on 16 vCPUs (AMD EPYC, Intel Xeon).", "optB88-vdW single point on a slab in our DFT code, with a search for lower electronic states, 2 runs (87 to 90 atoms): 43 to 132 s each on 16 vCPUs (AMD EPYC, Intel Xeon).", "RPBE single point on a slab in our DFT code, with a search for lower electronic states, 2 runs (87 to 90 atoms): 47 to 48 s each on 16 vCPUs (AMD EPYC).", "searches for saddles and their ends with a learned potential, and not DFT (90 atoms): 17 s on one shared H100.", "rev-vdW-DF2 force constants of an adsorbate by finite differences in our DFT code (90 atoms): 1,523 s on 16 vCPUs (Intel Xeon)."]}